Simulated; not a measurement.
{"formula": "Li2Te2O5", "space_group": "P2_1/c", "property": "phonon spectrum", "method": {"name": "harmonic phonons by finite displacements in r²SCAN+rVV10", "program": "The DFT code for the forces and phonopy 4.13 for the interpolation, with our own scripts for the force constants and sums", "known_error": "In our tests of r²SCAN on insulators without moments, the highest optical frequency at Γ, without any longitudinal shift, was typically 1.3% from the measured one (91 crystals) and the entropy at 298 K 1.2% (62), with nine in ten within about 6 and 4%, but one soft polar mode was 30% too low."}, "notes": ["The force constants are from frozen waves at 8 distinct wavevectors, on a superlattice that is at least 9 Å across.", "The LO–TO splitting is from Born charges and ε∞ found by perturbation theory with r²SCAN.", "The optical frequencies at Γ are without the shift of the longitudinal modes.", "The sums over the modes are given whether or not the crystal survives to each temperature, and leave out anharmonicity and thermal expansion.", "An instability between the calculated wavevectors could be missed, as could a weak one to a uniform strain.", "The Debye temperature is that of a Debye spectrum with the same mean frequency, and can lie far from the usual one, which rests on the sound waves.", "Wavevectors q are in the reciprocal axes of the conventional cell.", "The values leave out spin–orbit coupling.", "The remaining notes are on the crystal's structure and ground state.", "The gap in r²SCAN+rVV10 is typically 20 to 30% too narrow, by our tests."], "caution": "Some of these results are doubtful; see the notes after them.", "values": {"has_imaginary_modes": false, "highest_frequency_cm-1": 818, "optical_frequencies_at_gamma_cm-1": [48, 57, 64, 72, 79, 82, 85, 91, 92, 101, 103, 107, 110, 114, 124, 126, 128, 129, 133, 157, 162, 164, 168, 175, 179, 184, 187, 209, 214, 231, 232, 240, 247, 251, 254, 267, 273, 277, 280, 285, 294, 302, 302, 305, 306, 310, 312, 317, 326, 326, 334, 335, 338, 349, 354, 355, 364, 373, 375, 379, 383, 383, 387, 387, 391, 401, 406, 415, 418, 431, 432, 433, 445, 449, 450, 453, 458, 467, 471, 476, 479, 483, 523, 523, 531, 568, 577, 607, 608, 620, 626, 644, 647, 678, 683, 690, 690, 742, 754, 754, 754, 758, 778, 782, 787], "highest_longitudinal_frequency_at_gamma_cm-1": 818, "frequencies_at_zone_boundary_cm-1": {"q = (1/2, 0, 0)": [28, 28, 34, 46, 51, 55, 57, 79, 80, 87, 95, 95, 97, 99, 109, 111, 118, 119, 122, 124, 138, 140, 154, 157, 169, 173, 173, 179, 180, 185, 209, 222, 232, 234, 242, 243, 245, 255, 266, 276, 279, 281, 286, 289, 298, 304, 304, 307, 310, 317, 319, 327, 330, 333, 336, 346, 348, 354, 363, 368, 372, 376, 379, 383, 383, 383, 387, 393, 402, 409, 416, 416, 432, 432, 439, 446, 449, 454, 456, 470, 470, 474, 476, 479, 483, 523, 523, 556, 572, 575, 608, 609, 620, 626, 641, 651, 680, 680, 697, 705, 750, 750, 755, 761, 769, 774, 788, 817], "q = (0, 0, 1/2)": [36, 36, 51, 51, 64, 64, 75, 75, 81, 81, 86, 86, 103, 103, 114, 114, 116, 116, 124, 124, 146, 146, 152, 152, 164, 164, 170, 170, 207, 207, 219, 219, 235, 235, 241, 241, 244, 244, 274, 274, 282, 282, 292, 292, 301, 301, 312, 312, 316, 316, 323, 323, 331, 331, 335, 335, 349, 349, 361, 361, 368, 368, 382, 382, 387, 387, 408, 408, 412, 412, 428, 428, 436, 436, 441, 441, 448, 448, 455, 455, 474, 474, 480, 480, 510, 510, 531, 531, 598, 598, 616, 616, 624, 624, 648, 648, 687, 687, 690, 690, 747, 747, 756, 756, 781, 781, 790, 790], "q = (1/2, 0, 1/2)": [39, 39, 48, 48, 64, 64, 76, 76, 79, 79, 88, 88, 98, 98, 112, 112, 119, 119, 128, 128, 146, 146, 155, 155, 159, 159, 172, 172, 208, 208, 216, 216, 238, 238, 242, 242, 246, 246, 272, 272, 284, 284, 291, 291, 302, 302, 306, 306, 316, 316, 327, 327, 331, 331, 337, 337, 349, 349, 360, 360, 368, 368, 380, 380, 387, 387, 411, 411, 413, 413, 426, 426, 434, 434, 442, 442, 449, 449, 455, 455, 474, 474, 480, 480, 513, 513, 531, 531, 603, 603, 611, 611, 624, 624, 638, 638, 683, 683, 693, 693, 749, 749, 756, 756, 781, 781, 792, 792], "q = (1/2, 1/2, 1/2)": [45, 45, 67, 67, 79, 79, 86, 86, 89, 89, 99, 99, 111, 111, 115, 115, 126, 126, 128, 128, 138, 138, 141, 141, 163, 163, 164, 164, 177, 177, 184, 184, 197, 197, 213, 213, 240, 240, 252, 252, 267, 267, 275, 275, 285, 285, 302, 302, 310, 310, 323, 323, 336, 336, 337, 337, 343, 343, 346, 346, 383, 383, 385, 385, 397, 397, 401, 401, 411, 411, 415, 415, 436, 436, 454, 454, 462, 462, 465, 465, 493, 493, 500, 500, 518, 518, 523, 523, 566, 566, 568, 568, 675, 675, 676, 676, 700, 700, 720, 720, 741, 741, 756, 756, 764, 764, 769, 769], "q = (0, 1/2, 1/2)": [53, 53, 61, 61, 81, 81, 88, 88, 92, 92, 94, 94, 112, 112, 113, 113, 121, 121, 124, 124, 139, 139, 149, 149, 155, 155, 173, 173, 173, 173, 181, 181, 200, 200, 214, 214, 238, 238, 256, 256, 265, 265, 274, 274, 294, 294, 295, 295, 311, 311, 327, 327, 332, 332, 338, 338, 342, 342, 344, 344, 380, 380, 388, 388, 396, 396, 404, 404, 410, 410, 415, 415, 435, 435, 453, 453, 461, 461, 465, 465, 493, 493, 501, 501, 517, 517, 523, 523, 564, 564, 571, 571, 675, 675, 678, 678, 696, 696, 724, 724, 744, 744, 752, 752, 761, 761, 772, 772], "q = (1/2, 1/2, 0)": [54, 54, 67, 67, 77, 77, 78, 78, 91, 91, 99, 99, 109, 109, 120, 120, 122, 122, 129, 129, 136, 136, 145, 145, 161, 161, 169, 169, 176, 176, 182, 182, 205, 205, 223, 223, 239, 239, 252, 252, 262, 262, 273, 273, 287, 287, 300, 300, 311, 311, 322, 322, 327, 327, 334, 334, 346, 346, 348, 348, 367, 367, 372, 372, 398, 398, 408, 408, 423, 423, 429, 429, 430, 430, 455, 455, 464, 464, 466, 466, 491, 491, 504, 504, 514, 514, 523, 523, 563, 563, 571, 571, 670, 670, 680, 680, 700, 700, 719, 719, 741, 741, 756, 756, 765, 765, 769, 769], "q = (0, 1/2, 0)": [61, 61, 65, 65, 79, 79, 83, 83, 85, 85, 97, 97, 108, 108, 119, 119, 123, 123, 130, 130, 135, 135, 141, 141, 165, 165, 168, 168, 177, 177, 179, 179, 204, 204, 226, 226, 239, 239, 256, 256, 260, 260, 275, 275, 292, 292, 296, 296, 309, 309, 325, 325, 329, 329, 331, 331, 344, 344, 349, 349, 368, 368, 373, 373, 398, 398, 407, 407, 423, 423, 425, 425, 430, 430, 457, 457, 464, 464, 466, 466, 490, 490, 505, 505, 513, 513, 524, 524, 562, 562, 571, 571, 670, 670, 680, 680, 697, 697, 724, 724, 744, 744, 753, 753, 760, 760, 771, 771]}, "dispersion_cm-1": {"(ζ, 0, 0)": {"ζ = 0": [0, 0, 0, 48, 57, 64, 72, 79, 82, 85, 91, 92, 101, 103, 107, 110, 114, "…", 758, 778, 781, 787, 818], "ζ = 1/4*": [4, 16, 29, 46, 56, 58, 64, 78, 81, 85, 95, 95, 97, 102, 107, "…", 759, 775, 778, 788, 818], "ζ = 1/2": [28, 28, 34, 46, 51, 55, 57, 79, 80, 87, 95, 95, 97, 99, 109, "…", 761, 769, 774, 788, 817]}, "(0, ζ, 0)": {"ζ = 0": [0, 0, 0, 48, 57, 64, 72, 79, 82, 85, 92, 93, 101, 103, 110, 114, 115, "…", 755, 758, 778, 782, 787], "ζ = 1/4*": [35, 50, 52, 64, 71, 72, 79, 84, 87, 91, 93, 93, 99, 100, 104, "…", 754, 759, 768, 772, 785], "ζ = 1/2": [61, 61, 65, 65, 79, 79, 83, 83, 85, 85, 97, 97, 108, 108, 119, 119, 123, 123, 130, 130, 135, 135, 141, 141, 165, 165, 168, 168, 177, 177, "…", 724, 724, 744, 744, 753, 753, 760, 760, 771, 771]}, "(0, 0, ζ)": {"ζ = 0": [0, 0, 0, 48, 57, 64, 72, 82, 83, 91, 92, 99, 103, 103, 107, 110, 114, "…", 758, 778, 781, 787, 793], "ζ = 1/4*": [17, 28, 38, 52, 56, 63, 74, 75, 79, 92, 94, 96, 105, 106, 107, "…", 758, 778, 785, 785, 793], "ζ = 1/2": [36, 36, 51, 51, 64, 64, 75, 75, 81, 81, 86, 86, 103, 103, 114, 114, 116, 116, 124, 124, 146, 146, 152, 152, 164, 164, 170, 170, 207, 207, "…", 690, 690, 747, 747, 756, 756, 781, 781, 790, 790]}}, "density_of_states": {"bin_width_cm-1": 50, "percent_of_modes": [2, 9, 10, 8, 6, 8, 11, 8, 8, 8, 4, 3, 2, 5, 3, 6, 0]}, "mean_frequency_cm-1": 354, "mean_frequency_by_element_cm-1": {"Li": 388, "Te": 179, "O": 411}, "debye_temperature_of_the_mean_frequency_K": 680, "widest_gap_cm-1": 10, "branch_groups": [{"branches": 100, "range_cm-1": [0, 731], "kinetic_energy_percent": {"O": 53, "Li": 24, "Te": 23}}, {"branches": 8, "range_cm-1": [741, 818], "kinetic_energy_percent": {"O": 91}}], "zero_point_energy_meV_per_atom": 65.9, "vibrational_free_energy_meV_per_atom": {"50 K": 66, "100 K": 64, "200 K": 54, "298 K": 36, "600 K": -54, "1000 K": -228}, "vibrational_entropy_J_per_K_mol_atoms": {"50 K": 1.9, "100 K": 5.7, "200 K": 13.7, "298 K": 20.6, "600 K": 35.6, "1000 K": 47.7}, "isochoric_heat_capacity_J_per_K_mol_atoms": {"50 K": 3.5, "100 K": 8.1, "200 K": 15.2, "298 K": 19.1, "600 K": 23.1, "1000 K": 24.2}, "isochoric_specific_heat_at_298_K_J_per_g_K": 0.492, "mean_on_site_force_constant_N_per_m": {"Li": 66, "Te": 451, "O": 203}, "rms_displacement_along_one_axis_at_298_K_Å": null, "rms_displacement_along_one_axis_at_0_K_Å": null, "rms_displacement_by_axis_at_298_K_Å": null}, "structure": {"cell": {"a": 10.273, "b": 4.66, "c": 12.115, "beta": 123.03}, "sites": [["Li", "4e", 0.075, 0.2129, 0.4883], ["Li", "4e", 0.0767, 0.6952, 0.8266], ["Te", "4e", 0.3065, 0.1873, 0.8773], ["Te", "4e", 0.3065, 0.6901, 0.6526], ["O", "4e", 0.1105, 0.2261, 0.3427], ["O", "4e", 0.1125, 0.7156, 0.0069], ["O", "4e", 0.2402, 0.6745, 0.2912], ["O", "4e", 0.244, 0.1769, 0.1726], ["O", "4e", 0.3832, 0.5085, 0.5475]], "relaxed_in": "r²SCAN+rVV10", "starting_structure": "a measured one from the Crystallography Open Database"}, "ground_state": {"method": "r²SCAN+rVV10", "program": "dft", "energy_above_hull_meV_per_atom": 0, "magnetic_order": "none"}, "notes_on_the_results": {"notes": ["No mode is imaginary at the wavevectors that were calculated. Between them the interpolation dips to 6i cm⁻¹ in a few modes, which is probably its own error. Calculated directly at q = (1/6, 0, 0), where it gave 6i, the lowest mode is 11 cm⁻¹.", "The zone's boundary is listed only where a wave doubles the cell. The softest mode there has 74% of its kinetic energy on Te and 22% on O, and moves the atoms mostly along c.", "The displacements are unsettled and may be far off, and the sums at 50 to 200 K are less sure than the rest, since they rest on the longest waves, which the interpolation makes too soft.", "The dispersion's lines are in the reciprocal axes of the conventional cell, and run from Γ up to the wave that doubles the primitive cell. A point with * is interpolated, which is least sure for the lowest branches, and can make a real mode imaginary. At ζ = 0 the longitudinal modes have their shift for that direction. On a superlattice under 10 Å across, a low mode with * can be off by half or more, as one was in our test of HfVGe. Here the interpolation may well make the lowest modes too soft. Only the lowest and the highest modes are listed, and … stands for the rest."]}, "run_times": {"this_property": ["r²SCAN+rVV10 single point, 274 runs: from 9 s (36 atoms, 32 k-points) to 4.5 min (216 atoms, 8 k-points) on 16 vCPUs, summing to 2.5 h.", "r²SCAN DFPT permittivity and Born charges with their ground state (36 atoms, 24 k-points, further k-points of its own for the field's response): 29 s on 16 vCPUs (AMD EPYC).", "phonopy, phonon spectrum and thermal properties from given force constants (36 atoms): 13 s on 4 vCPUs (AMD EPYC).", "phonopy, phonon density of states from given force constants (36 atoms): 4 s on 4 vCPUs (AMD EPYC).", "phonopy, phonon dispersion from given force constants (36 atoms): 2 s on 4 vCPUs (Intel Xeon).", "Together these used 40 vCPU-hours."]}}